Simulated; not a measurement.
{"material": "amorphous Al₀.₆Dy₀.₄O₁.₅ on GaN", "family": "amorphous insulators on GaN and silicon carbide", "design": {"channel": "GaN", "host": "Al", "guest": "Dy", "share": 0.4, "nitrogen": 0}, "what": "one periodic stack of amorphous Al₀.₆Dy₀.₄O₁.₅ and GaN(0001), with two interfaces", "formula": "Al29Dy19Ga120H18N120O81", "method": "Quenched from the melt with the learned potential PET-MAD, and partly relaxed in r²SCAN (our DFT code) with the channel's inner planes held. The barriers use this stack's line-up, HSE06 edges for the channel, and dielectric-dependent PBE0 edges for the vibrating glass. The channel is two mirrored halves, whose backs are capped with hydrogen and face each other across a gap.", "check_against_measurements": {"summary": "Barriers for holes were compared with 18 photoemission values from three groups, mostly of simple oxides on GaN. A change of insulator within one group's values was 0.63 eV off, against 1.03 eV for predicting no change, but among the metal oxides alone it was hardly better than predicting no change. Barriers for electrons failed the same check (1.6 eV off, no better than no change), and oxynitrides, the interface's own dipole and the other properties are unchecked.", "properties": {"barrier for holes": {"bar": "missed, with an error in a change of 0.63 eV, where 0.5 was allowed and predicting no change gives 1.03", "least_change_taken_as_resolved": "0.65 eV"}}, "failed": {"barrier for electrons": "an error in a change of 1.63 eV, against a bar of 0.50 and 1.60 for predicting no change"}}, "known_limit": "Against 12 measured cases on GaN and SiC, ten of this method's conduction edges were within about 0.8 eV, as often high as low. MgO's was about 3 eV too low, and that of an oxide of Al and Ti 1.5 eV too high. So a change in the barrier for electrons between insulators was no better than predicting none. Where our DFT code holds a lanthanide's 4f shell in the core, it uses pslibrary's PAW files with an added f projector. That projector was set by agreement with VASP, so a repeat in VASP isn't wholly independent.", "caveats": ["The learned potential treated Dy as Y. DFT has Dy with its 4f shell in the core, so the edges leave out any 4f levels.", "By our own rule, a cell is partly crystallised if its cations' strongest Bragg peak is over half a perfect crystal's. Glassy ones have 0.15 to 0.4 of it, and some lie between.", "The hybrid's gaps of these glasses can miss those of real films by about 2 eV either way. Silica's is 9.9 eV against a measured 8.9 (Afanas'ev and Stesmans, 2000), and MgO's barriers on GaN are 2.3 eV for holes and 0.1 for electrons, against a measured 1.2 and 2.8 (Supardan and colleagues, 2019)."], "against_photoemission": "This very pair wasn't compared. In the check's Al₂O₃ on GaN, the insulator's conduction edge over the channel's valence edge is 0.13 eV above the median of 3 series of measurements (whose values span 0.8 eV), and the barrier for holes is within 0.1 eV of the median of 2 series of measurements (whose values span 0.8 eV). In the check's Al₀.₆₄Ti₀.₃₆O₁.₆₈ on GaN, the insulator's conduction edge over the channel's valence edge is 1.55 eV above one group's measured value, and the barrier for holes is 0.66 eV above one group's measured value. This design may miss by another amount.", "quench_ps": 13.8, "partly_crystallised": false, "strongest_bragg_peak_of_the_cations": 0.193, "barriers_ev": {"electrons": 1.766, "holes": 1.606}, "r2scan_gap_at_one_k_point_ev": 2.162, "largest_force_left_ev_angstrom": 0.043, "structure_from_learned_potential": {"lattice_angstrom": [[9.567, 5.524, 0.0], [-9.567, 5.524, 0.0], [0.0, 0.0, 47.043]], "sites_fractional": [["Ga", 0.0047, 0.5071, 0.5987], ["Ga", 0.1676, 0.838, 0.5942], ["Ga", 0.0043, 0.0044, 0.5937], ["Ga", 0.1684, 0.3418, 0.5939], ["Ga", 0.338, 0.672, 0.5966], ["Ga", 0.3411, 0.173, 0.5931], ["Ga", 0.4999, 0.4982, 0.6], ["Ga", 0.6682, 0.839, 0.5962], ["Ga", 0.4986, 0.0008, 0.5981], ["Ga", 0.675, 0.3477, 0.5984], ["Ga", 0.8379, 0.6801, 0.5986], ["Ga", 0.839, 0.1733, 0.597], ["N", 0.1698, 0.6695, 0.5827], ["N", 0.3368, 0.004, 0.582], ["N", 0.1718, 0.1738, 0.5816], ["N", 0.3399, 0.5061, 0.5836], ["N", 0.5016, 0.8387, 0.5827], ["N", 0.5075, 0.3406, 0.5827], ["N", 0.6642, 0.6677, 0.5843], ["N", 0.8367, 0.0059, 0.5826], ["N", 0.6678, 0.1723, 0.5851], ["N", 0.8415, 0.5125, 0.5844], ["N", 0.0016, 0.8378, 0.5816], ["N", 0.0012, 0.3413, 0.5825], ["Ga", 0.1666, 0.6659, 0.5414], ["Ga", 0.3342, 0.0002, 0.5407], ["Ga", 0.1671, 0.1675, 0.5404], ["Ga", 0.3358, 0.5017, 0.5416], ["Ga", 0.5001, 0.8342, 0.5414], ["Ga", 0.5022, 0.3357, 0.5413], ["Ga", 0.6662, 0.6661, 0.5423], ["Ga", 0.8332, 0.0008, 0.5411], ["Ga", 0.6663, 0.1674, 0.5425], ["Ga", 0.835, 0.5019, 0.5423], ["Ga", 0.9993, 0.8328, 0.5407], ["Ga", 0.9995, 0.3347, 0.5412], ["N", 0.0, 0.5, 0.5276], ["N", 0.1667, 0.8333, 0.5276], ["N", 0.0, 0.0, 0.5276], ["N", 0.1667, 0.3333, 0.5276], ["N", 0.3333, 0.6667, 0.5276], ["N", 0.3333, 0.1667, 0.5276], ["N", 0.5, 0.5, 0.5276], ["N", 0.6667, 0.8333, 0.5276], ["N", 0.5, 0.0, 0.5276], ["N", 0.6667, 0.3333, 0.5276], ["N", 0.8333, 0.6667, 0.5276], ["N", 0.8333, 0.1667, 0.5276], ["Ga", 0.0, 0.5, 0.486], ["Ga", 0.1667, 0.8333, 0.486], ["Ga", 0.0, 0.0, 0.486], ["Ga", 0.1667, 0.3333, 0.486], ["Ga", 0.3333, 0.6667, 0.486], ["Ga", 0.3333, 0.1667, 0.486], ["Ga", 0.5, 0.5, 0.486], ["Ga", 0.6667, 0.8333, 0.486], ["Ga", 0.5, 0.0, 0.486], ["Ga", 0.6667, 0.3333, 0.486], ["Ga", 0.8333, 0.6667, 0.486], ["Ga", 0.8333, 0.1667, 0.486], ["N", 0.1667, 0.6667, 0.4724], ["N", 0.3333, 1.0, 0.4724], ["N", 0.1667, 0.1667, 0.4724], ["N", 0.3333, 0.5, 0.4724], ["N", 0.5, 0.8333, 0.4724], ["N", 0.5, 0.3333, 0.4724], ["N", 0.6667, 0.6667, 0.4724], ["N", 0.8333, 1.0, 0.4724], ["N", 0.6667, 0.1667, 0.4724], ["N", 0.8333, 0.5, 0.4724], ["N", 0.0, 0.8333, 0.4724], ["N", 1.0, 0.3333, 0.4724], ["Ga", 0.1667, 0.6667, 0.4308], ["Ga", 0.3333, 1.0, 0.4308], ["Ga", 0.1667, 0.1667, 0.4308], ["Ga", 0.3333, 0.5, 0.4308], ["Ga", 0.5, 0.8333, 0.4308], ["Ga", 0.5, 0.3333, 0.4308], ["Ga", 0.6667, 0.6667, 0.4308], ["Ga", 0.8333, 1.0, 0.4308], ["Ga", 0.6667, 0.1667, 0.4308], ["Ga", 0.8333, 0.5, 0.4308], ["Ga", 0.0, 0.8333, 0.4308], ["Ga", 1.0, 0.3333, 0.4308], ["N", 0.0, 0.5, 0.4172], ["N", 0.1667, 0.8333, 0.4172], ["N", 0.0, 0.0, 0.4172], ["N", 0.1667, 0.3333, 0.4172], ["N", 0.3333, 0.6667, 0.4172], ["N", 0.3333, 0.1667, 0.4172], ["N", 0.5, 0.5, 0.4172], ["N", 0.6667, 0.8333, 0.4172], ["N", 0.5, 0.0, 0.4172], ["N", 0.6667, 0.3333, 0.4172], ["N", 0.8333, 0.6667, 0.4172], ["N", 0.8333, 0.1667, 0.4172], ["Ga", 0.0, 0.5, 0.3756], ["Ga", 0.1667, 0.8333, 0.3756], ["Ga", 0.0, 0.0, 0.3756], ["Ga", 0.1667, 0.3333, 0.3756], ["Ga", 0.3333, 0.6667, 0.3756], ["Ga", 0.3333, 0.1667, 0.3756], ["Ga", 0.5, 0.5, 0.3756], ["Ga", 0.6667, 0.8333, 0.3756], ["Ga", 0.5, 0.0, 0.3756], ["Ga", 0.6667, 0.3333, 0.3756], ["Ga", 0.8333, 0.6667, 0.3756], ["Ga", 0.8333, 0.1667, 0.3756], ["N", 0.1667, 0.6667, 0.362], ["N", 0.3333, 1.0, 0.362], ["N", 0.1667, 0.1667, 0.362], ["N", 0.3333, 0.5, 0.362], ["N", 0.5, 0.8333, 0.362], ["N", 0.5, 0.3333, 0.362], ["N", 0.6667, 0.6667, 0.362], ["N", 0.8333, 1.0, 0.362], ["N", 0.6667, 0.1667, 0.362], ["N", 0.8333, 0.5, 0.362], ["N", 0.0, 0.8333, 0.362], ["N", 1.0, 0.3333, 0.362], ["H", 0.3333, 1.0, 0.3403], ["H", 0.1667, 0.1667, 0.3403], ["H", 0.3333, 0.5, 0.3403], ["H", 0.5, 0.8333, 0.3403], ["H", 0.6667, 0.6667, 0.3403], ["H", 0.6667, 0.1667, 0.3403], ["H", 0.8333, 0.5, 0.3403], ["H", 0.0, 0.8333, 0.3403], ["H", 1.0, 0.3333, 0.3403], ["Ga", 0.998, 0.5001, 0.0001], ["Ga", 0.1667, 0.8292, 0.0003], ["Ga", 0.9957, 0.9972, 0.0022], ["Ga", 0.1644, 0.3361, 0.9988], ["Ga", 0.3344, 0.6667, 0.0027], ["Ga", 0.3232, 0.1614, 0.0001], ["Ga", 0.4941, 0.4939, 0.0001], ["Ga", 0.664, 0.8318, 0.999], ["Ga", 0.4979, 0.0014, 0.0046], ["Ga", 0.6601, 0.3331, 0.0019], ["Ga", 0.8239, 0.6651, 0.9975], ["Ga", 0.831, 0.1648, 0.0006], ["N", 0.165, 0.6642, 0.0149], ["N", 0.3278, 0.9987, 0.0146], ["N", 0.1613, 0.1682, 0.0138], ["N", 0.3326, 0.4991, 0.0142], ["N", 0.5011, 0.8341, 0.0146], ["N", 0.4906, 0.3274, 0.0142], ["N", 0.6615, 0.6642, 0.0133], ["N", 0.8282, 0.9973, 0.0139], ["N", 0.6668, 0.1683, 0.015], ["N", 0.83, 0.5018, 0.0124], ["N", 0.9962, 0.8269, 0.0126], ["N", 0.9952, 0.3321, 0.0134], ["Ga", 0.1664, 0.6665, 0.0557], ["Ga", 0.3318, 0.0001, 0.0558], ["Ga", 0.1665, 0.168, 0.0551], ["Ga", 0.3335, 0.4993, 0.0553], ["Ga", 0.5009, 0.8327, 0.0559], ["Ga", 0.4985, 0.3326, 0.0554], ["Ga", 0.6666, 0.6665, 0.0547], ["Ga", 0.8322, 0.9996, 0.0553], ["Ga", 0.6677, 0.1675, 0.056], ["Ga", 0.8337, 0.5013, 0.0547], ["Ga", 0.9993, 0.8317, 0.0547], ["Ga", 0.9999, 0.3335, 0.0549], ["N", 0.0, 0.5, 0.0688], ["N", 0.1667, 0.8333, 0.0688], ["N", 0.0, 0.0, 0.0688], ["N", 0.1667, 0.3333, 0.0688], ["N", 0.3333, 0.6667, 0.0688], ["N", 0.3333, 0.1667, 0.0688], ["N", 0.5, 0.5, 0.0688], ["N", 0.6667, 0.8333, 0.0688], ["N", 0.5, 0.0, 0.0688], ["N", 0.6667, 0.3333, 0.0688], ["N", 0.8333, 0.6667, 0.0688], ["N", 0.8333, 0.1667, 0.0688], ["Ga", 0.0, 0.5, 0.1104], ["Ga", 0.1667, 0.8333, 0.1104], ["Ga", 0.0, 0.0, 0.1104], ["Ga", 0.1667, 0.3333, 0.1104], ["Ga", 0.3333, 0.6667, 0.1104], ["Ga", 0.3333, 0.1667, 0.1104], ["Ga", 0.5, 0.5, 0.1104], ["Ga", 0.6667, 0.8333, 0.1104], ["Ga", 0.5, 0.0, 0.1104], ["Ga", 0.6667, 0.3333, 0.1104], ["Ga", 0.8333, 0.6667, 0.1104], ["Ga", 0.8333, 0.1667, 0.1104], ["N", 0.1667, 0.6667, 0.124], ["N", 0.3333, 1.0, 0.124], ["N", 0.1667, 0.1667, 0.124], ["N", 0.3333, 0.5, 0.124], ["N", 0.5, 0.8333, 0.124], ["N", 0.5, 0.3333, 0.124], ["N", 0.6667, 0.6667, 0.124], ["N", 0.8333, 1.0, 0.124], ["N", 0.6667, 0.1667, 0.124], ["N", 0.8333, 0.5, 0.124], ["N", 0.0, 0.8333, 0.124], ["N", 1.0, 0.3333, 0.124], ["Ga", 0.1667, 0.6667, 0.1656], ["Ga", 0.3333, 1.0, 0.1656], ["Ga", 0.1667, 0.1667, 0.1656], ["Ga", 0.3333, 0.5, 0.1656], ["Ga", 0.5, 0.8333, 0.1656], ["Ga", 0.5, 0.3333, 0.1656], ["Ga", 0.6667, 0.6667, 0.1656], ["Ga", 0.8333, 1.0, 0.1656], ["Ga", 0.6667, 0.1667, 0.1656], ["Ga", 0.8333, 0.5, 0.1656], ["Ga", 0.0, 0.8333, 0.1656], ["Ga", 1.0, 0.3333, 0.1656], ["N", 0.0, 0.5, 0.1792], ["N", 0.1667, 0.8333, 0.1792], ["N", 0.0, 0.0, 0.1792], ["N", 0.1667, 0.3333, 0.1792], ["N", 0.3333, 0.6667, 0.1792], ["N", 0.3333, 0.1667, 0.1792], ["N", 0.5, 0.5, 0.1792], ["N", 0.6667, 0.8333, 0.1792], ["N", 0.5, 0.0, 0.1792], ["N", 0.6667, 0.3333, 0.1792], ["N", 0.8333, 0.6667, 0.1792], ["N", 0.8333, 0.1667, 0.1792], ["Ga", 0.0, 0.5, 0.2208], ["Ga", 0.1667, 0.8333, 0.2208], ["Ga", 0.0, 0.0, 0.2208], ["Ga", 0.1667, 0.3333, 0.2208], ["Ga", 0.3333, 0.6667, 0.2208], ["Ga", 0.3333, 0.1667, 0.2208], ["Ga", 0.5, 0.5, 0.2208], ["Ga", 0.6667, 0.8333, 0.2208], ["Ga", 0.5, 0.0, 0.2208], ["Ga", 0.6667, 0.3333, 0.2208], ["Ga", 0.8333, 0.6667, 0.2208], ["Ga", 0.8333, 0.1667, 0.2208], ["N", 0.1667, 0.6667, 0.2344], ["N", 0.3333, 1.0, 0.2344], ["N", 0.1667, 0.1667, 0.2344], ["N", 0.3333, 0.5, 0.2344], ["N", 0.5, 0.8333, 0.2344], ["N", 0.5, 0.3333, 0.2344], ["N", 0.6667, 0.6667, 0.2344], ["N", 0.8333, 1.0, 0.2344], ["N", 0.6667, 0.1667, 0.2344], ["N", 0.8333, 0.5, 0.2344], ["N", 0.0, 0.8333, 0.2344], ["N", 1.0, 0.3333, 0.2344], ["H", 0.3333, 1.0, 0.2561], ["H", 0.1667, 0.1667, 0.2561], ["H", 0.3333, 0.5, 0.2561], ["H", 0.5, 0.8333, 0.2561], ["H", 0.6667, 0.6667, 0.2561], ["H", 0.6667, 0.1667, 0.2561], ["H", 0.8333, 0.5, 0.2561], ["H", 0.0, 0.8333, 0.2561], ["H", 1.0, 0.3333, 0.2561], ["Al", 0.1291, 0.9412, 0.7757], ["O", 0.5589, 0.5875, 0.8562], ["O", 0.0411, 0.5594, 0.8253], ["Al", 0.6283, 0.6493, 0.9453], ["O", 0.231, 0.835, 0.7597], ["O", 0.8407, 0.3208, 0.6909], ["O", 0.9543, 0.1325, 0.688], ["O", 0.4846, 0.9977, 0.6381], ["O", 0.9895, 0.8195, 0.7536], ["Dy", 0.1054, 0.1148, 0.7142], ["O", 0.2183, 0.5958, 0.9144], ["O", 0.5129, 0.5775, 0.7472], ["Dy", 0.6295, 0.8378, 0.7836], ["Al", 0.3004, 0.2259, 0.7739], ["Dy", 0.7448, 0.1028, 0.7256], ["Al", 0.7132, 0.6269, 0.8347], ["O", 0.0914, 0.8599, 0.8089], ["O", 0.4932, 0.4657, 0.6396], ["O", 0.1707, 0.5132, 0.7723], ["Al", 0.5048, 0.4996, 0.8891], ["Al", 0.5176, 0.4976, 0.7794], ["Dy", 0.471, 0.2076, 0.7242], ["Dy", 0.3091, 0.997, 0.6638], ["O", 0.0813, 0.893, 0.9198], ["O", 0.0857, 0.1367, 0.9168], ["O", 0.4984, 0.0024, 0.9647], ["Dy", 0.8533, 0.9231, 0.6623], ["O", 0.3155, 0.2775, 0.7379], ["O", 0.1706, 0.8311, 0.633], ["O", 0.6324, 0.2979, 0.9638], ["O", 0.3673, 0.6872, 0.8692], ["O", 0.8707, 0.3278, 0.8494], ["O", 0.0419, 0.526, 0.6389], ["Al", 0.6505, 0.1582, 0.952], ["O", 0.352, 0.336, 0.8946], ["O", 0.1615, 0.325, 0.6331], ["O", 0.6437, 0.6345, 0.8006], ["Dy", 0.1203, 0.5946, 0.8692], ["O", 0.3639, 0.6087, 0.8145], ["Al", 0.1845, 0.6917, 0.6477], ["O", 0.3233, 0.079, 0.7764], ["O", 0.8618, 0.0815, 0.8488], ["O", 0.0314, 0.0226, 0.6331], ["O", 0.3347, 0.6854, 0.963], ["O", 0.5138, 0.6307, 0.9141], ["O", 0.2295, 0.4476, 0.7142], ["O", 0.968, 0.8899, 0.6994], ["Al", 0.047, 0.8769, 0.8432], ["O", 0.6352, 0.0098, 0.6873], ["Dy", 0.6683, 0.0816, 0.8259], ["Al", 0.8523, 0.4375, 0.8213], ["O", 0.7253, 0.323, 0.7388], ["Al", 0.1857, 0.9564, 0.8895], ["O", 0.6708, 0.7392, 0.6852], ["Dy", 0.9817, 0.6719, 0.9345], ["O", 0.5695, 0.1005, 0.8635], ["O", 0.8279, 0.5854, 0.705], ["O", 0.4926, 0.4283, 0.6957], ["Dy", 0.7417, 0.3659, 0.8819], ["O", 0.8096, 0.0486, 0.7915], ["O", 0.6687, 0.8686, 0.6345], ["O", 0.2371, 0.7734, 0.6816], ["Dy", 0.8481, 0.007, 0.9327], ["Dy", 0.0174, 0.3339, 0.665], ["O", 0.3277, 0.1763, 0.6329], ["O", 0.1079, 0.1027, 0.775], ["Al", 0.3995, 0.6979, 0.9054], ["O", 0.2902, 0.144, 0.9606], ["O", 0.0263, 0.5298, 0.9612], ["Dy", 0.5149, 0.8104, 0.6659], ["Al", 0.4218, 0.317, 0.6641], ["Dy", 0.1024, 0.7902, 0.7164], ["Al", 0.9816, 0.1638, 0.7813], ["Al", 0.1727, 0.1801, 0.6422], ["O", 0.5418, 0.3548, 0.7714], ["O", 0.5103, 0.4866, 0.9611], ["O", 0.1321, 0.0464, 0.865], ["O", 0.7604, 0.8969, 0.8955], ["O", 0.2551, 0.0172, 0.7106], ["O", 0.9387, 0.5342, 0.8982], ["Dy", 0.6702, 0.1859, 0.6575], ["Al", 0.1734, 0.22, 0.885], ["O", 0.3338, 0.6835, 0.6363], ["O", 0.7207, 0.2735, 0.8032], ["O", 0.6284, 0.8447, 0.8363], ["O", 0.1735, 0.3793, 0.9617], ["O", 0.9869, 0.9874, 0.9636], ["Dy", 0.4674, 0.2888, 0.9326], ["Al", 0.1319, 0.0443, 0.9415], ["O", 0.0229, 0.5347, 0.7311], ["O", 0.8483, 0.5184, 0.7863], ["O", 0.2402, 0.2181, 0.6768], ["O", 0.8529, 0.1982, 0.6358], ["Al", 0.3897, 0.4518, 0.7216], ["O", 0.1294, 0.8089, 0.8671], ["Al", 0.4041, 0.9696, 0.7686], ["O", 0.1183, 0.3261, 0.8685], ["Al", 0.8531, 0.4473, 0.7155], ["O", 0.8569, 0.8008, 0.8458], ["O", 0.9904, 0.2469, 0.7476], ["O", 0.6264, 0.1806, 0.9163], ["Al", 0.2312, 0.4547, 0.8002], ["O", 0.7961, 0.1439, 0.9609], ["O", 0.6918, 0.3776, 0.6373], ["Al", 0.4737, 0.6822, 0.8427], ["Dy", 0.7008, 0.561, 0.664], ["Dy", 0.7777, 0.7498, 0.7257], ["O", 0.7549, 0.4962, 0.8427], ["O", 0.1951, 0.8292, 0.9611], ["Al", 0.3571, 0.8496, 0.9498], ["O", 0.3521, 0.066, 0.9037], ["O", 0.798, 0.6591, 0.9568], ["O", 0.6235, 0.4545, 0.9037], ["O", 0.4348, 0.8718, 0.9149], ["Al", 0.9831, 0.2561, 0.8444], ["Al", 0.4933, 0.0394, 0.896], ["Al", 0.1781, 0.5261, 0.9487], ["O", 0.0664, 0.2942, 0.8096], ["Al", 0.7823, 0.9074, 0.8591], ["O", 0.524, 0.0556, 0.7412], ["Al", 0.1052, 0.4331, 0.7394], ["Al", 0.7043, 0.3617, 0.7739], ["O", 0.8356, 0.7229, 0.6365], ["Dy", 0.0727, 0.6479, 0.7828], ["O", 0.669, 0.8161, 0.9594], ["O", 0.7251, 0.9028, 0.742], ["O", 0.5013, 0.935, 0.7937], ["O", 0.34, 0.3806, 0.7923], ["O", 0.4922, 0.2065, 0.6778]]}, "structure_after_r2scan": {"lattice_angstrom": [[9.567, 5.524, 0.0], [-9.567, 5.524, 0.0], [0.0, 0.0, 47.043]], "sites_fractional": [["Ga", 0.0052, 0.5044, 0.5984], ["Ga", 0.1671, 0.835, 0.5941], ["Ga", 0.0042, 0.0017, 0.5935], ["Ga", 0.1682, 0.3383, 0.5941], ["Ga", 0.3386, 0.6696, 0.5962], ["Ga", 0.3402, 0.1701, 0.5931], ["Ga", 0.4998, 0.495, 0.5998], ["Ga", 0.6678, 0.8364, 0.5963], ["Ga", 0.4984, 0.9983, 0.5977], ["Ga", 0.6745, 0.3441, 0.5981], ["Ga", 0.8372, 0.6767, 0.5984], ["Ga", 0.8388, 0.1708, 0.5967], ["N", 0.1703, 0.6673, 0.5825], ["N", 0.3361, 0.0014, 0.582], ["N", 0.1715, 0.1712, 0.5814], ["N", 0.3394, 0.5029, 0.5835], ["N", 0.5019, 0.8367, 0.5825], ["N", 0.5068, 0.3375, 0.5826], ["N", 0.6638, 0.6653, 0.5842], ["N", 0.8366, 0.0033, 0.5826], ["N", 0.6678, 0.1697, 0.5847], ["N", 0.8415, 0.5097, 0.5843], ["N", 0.0014, 0.8351, 0.5815], ["N", 0.0017, 0.3389, 0.5824], ["Ga", 0.1667, 0.6656, 0.5414], ["Ga", 0.3342, 0.9998, 0.5408], ["Ga", 0.1672, 0.1673, 0.5404], ["Ga", 0.3355, 0.5011, 0.5417], ["Ga", 0.5002, 0.8341, 0.5413], ["Ga", 0.5021, 0.3353, 0.5413], ["Ga", 0.6659, 0.6658, 0.5424], ["Ga", 0.8332, 0.0005, 0.5412], ["Ga", 0.6663, 0.1672, 0.5424], ["Ga", 0.8351, 0.5019, 0.5423], ["Ga", 0.9993, 0.8325, 0.5407], ["Ga", 0.9997, 0.3345, 0.5412], ["N", 0.0, 0.5, 0.5276], ["N", 0.1667, 0.8333, 0.5276], ["N", 0.0, 0.0, 0.5276], ["N", 0.1667, 0.3333, 0.5276], ["N", 0.3333, 0.6667, 0.5276], ["N", 0.3333, 0.1667, 0.5276], ["N", 0.5, 0.5, 0.5276], ["N", 0.6667, 0.8333, 0.5276], ["N", 0.5, 0.0, 0.5276], ["N", 0.6667, 0.3333, 0.5276], ["N", 0.8333, 0.6667, 0.5276], ["N", 0.8333, 0.1667, 0.5276], ["Ga", 0.0, 0.5, 0.486], ["Ga", 0.1667, 0.8333, 0.486], ["Ga", 0.0, 0.0, 0.486], ["Ga", 0.1667, 0.3333, 0.486], ["Ga", 0.3333, 0.6667, 0.486], ["Ga", 0.3333, 0.1667, 0.486], ["Ga", 0.5, 0.5, 0.486], ["Ga", 0.6667, 0.8333, 0.486], ["Ga", 0.5, 0.0, 0.486], ["Ga", 0.6667, 0.3333, 0.486], ["Ga", 0.8333, 0.6667, 0.486], ["Ga", 0.8333, 0.1667, 0.486], ["N", 0.1667, 0.6667, 0.4724], ["N", 0.3333, 1.0, 0.4724], ["N", 0.1667, 0.1667, 0.4724], ["N", 0.3333, 0.5, 0.4724], ["N", 0.5, 0.8333, 0.4724], ["N", 0.5, 0.3333, 0.4724], ["N", 0.6667, 0.6667, 0.4724], ["N", 0.8333, 1.0, 0.4724], ["N", 0.6667, 0.1667, 0.4724], ["N", 0.8333, 0.5, 0.4724], ["N", 0.0, 0.8333, 0.4724], ["N", 1.0, 0.3333, 0.4724], ["Ga", 0.1667, 0.6667, 0.4308], ["Ga", 0.3333, 1.0, 0.4308], ["Ga", 0.1667, 0.1667, 0.4308], ["Ga", 0.3333, 0.5, 0.4308], ["Ga", 0.5, 0.8333, 0.4308], ["Ga", 0.5, 0.3333, 0.4308], ["Ga", 0.6667, 0.6667, 0.4308], ["Ga", 0.8333, 1.0, 0.4308], ["Ga", 0.6667, 0.1667, 0.4308], ["Ga", 0.8333, 0.5, 0.4308], ["Ga", 0.0, 0.8333, 0.4308], ["Ga", 1.0, 0.3333, 0.4308], ["N", 0.0, 0.5, 0.4172], ["N", 0.1667, 0.8333, 0.4172], ["N", 0.0, 0.0, 0.4172], ["N", 0.1667, 0.3333, 0.4172], ["N", 0.3333, 0.6667, 0.4172], ["N", 0.3333, 0.1667, 0.4172], ["N", 0.5, 0.5, 0.4172], ["N", 0.6667, 0.8333, 0.4172], ["N", 0.5, 0.0, 0.4172], ["N", 0.6667, 0.3333, 0.4172], ["N", 0.8333, 0.6667, 0.4172], ["N", 0.8333, 0.1667, 0.4172], ["Ga", 0.0, 0.5, 0.3756], ["Ga", 0.1667, 0.8333, 0.3756], ["Ga", 0.0, 0.0, 0.3756], ["Ga", 0.1667, 0.3333, 0.3756], ["Ga", 0.3333, 0.6667, 0.3756], ["Ga", 0.3333, 0.1667, 0.3756], ["Ga", 0.5, 0.5, 0.3756], ["Ga", 0.6667, 0.8333, 0.3756], ["Ga", 0.5, 0.0, 0.3756], ["Ga", 0.6667, 0.3333, 0.3756], ["Ga", 0.8333, 0.6667, 0.3756], ["Ga", 0.8333, 0.1667, 0.3756], ["N", 0.1667, 0.6667, 0.362], ["N", 0.3333, 1.0, 0.362], ["N", 0.1667, 0.1667, 0.362], ["N", 0.3333, 0.5, 0.362], ["N", 0.5, 0.8333, 0.362], ["N", 0.5, 0.3333, 0.362], ["N", 0.6667, 0.6667, 0.362], ["N", 0.8333, 1.0, 0.362], ["N", 0.6667, 0.1667, 0.362], ["N", 0.8333, 0.5, 0.362], ["N", 0.0, 0.8333, 0.362], ["N", 1.0, 0.3333, 0.362], ["H", 0.3333, 1.0, 0.3403], ["H", 0.1667, 0.1667, 0.3403], ["H", 0.3333, 0.5, 0.3403], ["H", 0.5, 0.8333, 0.3403], ["H", 0.6667, 0.6667, 0.3403], ["H", 0.6667, 0.1667, 0.3403], ["H", 0.8333, 0.5, 0.3403], ["H", 0.0, 0.8333, 0.3403], ["H", 1.0, 0.3333, 0.3403], ["Ga", 0.9985, 0.4991, 0.9997], ["Ga", 0.1673, 0.8281, 0.9997], ["Ga", 0.9965, 0.9959, 0.0016], ["Ga", 0.1647, 0.3351, 0.9985], ["Ga", 0.3346, 0.6655, 0.0024], ["Ga", 0.3234, 0.16, 0.9995], ["Ga", 0.4947, 0.4925, 0.9995], ["Ga", 0.6648, 0.8301, 0.9984], ["Ga", 0.4978, 0.9996, 0.0041], ["Ga", 0.6604, 0.3315, 0.0015], ["Ga", 0.825, 0.6639, 0.9969], ["Ga", 0.8313, 0.1636, 0.0001], ["N", 0.1656, 0.6633, 0.0147], ["N", 0.3284, 0.9977, 0.0143], ["N", 0.1619, 0.167, 0.0135], ["N", 0.3335, 0.4984, 0.014], ["N", 0.502, 0.8329, 0.0142], ["N", 0.491, 0.326, 0.0139], ["N", 0.6626, 0.6629, 0.0129], ["N", 0.8289, 0.9962, 0.0135], ["N", 0.6668, 0.1665, 0.0146], ["N", 0.8303, 0.5004, 0.0122], ["N", 0.9971, 0.8259, 0.0123], ["N", 0.9953, 0.3309, 0.0132], ["Ga", 0.1664, 0.6664, 0.0556], ["Ga", 0.3318, 1.0, 0.0556], ["Ga", 0.1665, 0.1677, 0.0549], ["Ga", 0.3335, 0.4993, 0.0552], ["Ga", 0.501, 0.8327, 0.0556], ["Ga", 0.4982, 0.3324, 0.0552], ["Ga", 0.6665, 0.6662, 0.0545], ["Ga", 0.8322, 0.9994, 0.055], ["Ga", 0.6677, 0.1673, 0.0558], ["Ga", 0.8336, 0.5011, 0.0545], ["Ga", 0.9993, 0.8312, 0.0545], ["Ga", 0.9997, 0.3332, 0.0548], ["N", 0.0, 0.5, 0.0688], ["N", 0.1667, 0.8333, 0.0688], ["N", 0.0, 0.0, 0.0688], ["N", 0.1667, 0.3333, 0.0688], ["N", 0.3333, 0.6667, 0.0688], ["N", 0.3333, 0.1667, 0.0688], ["N", 0.5, 0.5, 0.0688], ["N", 0.6667, 0.8333, 0.0688], ["N", 0.5, 0.0, 0.0688], ["N", 0.6667, 0.3333, 0.0688], ["N", 0.8333, 0.6667, 0.0688], ["N", 0.8333, 0.1667, 0.0688], ["Ga", 0.0, 0.5, 0.1104], ["Ga", 0.1667, 0.8333, 0.1104], ["Ga", 0.0, 0.0, 0.1104], ["Ga", 0.1667, 0.3333, 0.1104], ["Ga", 0.3333, 0.6667, 0.1104], ["Ga", 0.3333, 0.1667, 0.1104], ["Ga", 0.5, 0.5, 0.1104], ["Ga", 0.6667, 0.8333, 0.1104], ["Ga", 0.5, 0.0, 0.1104], ["Ga", 0.6667, 0.3333, 0.1104], ["Ga", 0.8333, 0.6667, 0.1104], ["Ga", 0.8333, 0.1667, 0.1104], ["N", 0.1667, 0.6667, 0.124], ["N", 0.3333, 1.0, 0.124], ["N", 0.1667, 0.1667, 0.124], ["N", 0.3333, 0.5, 0.124], ["N", 0.5, 0.8333, 0.124], ["N", 0.5, 0.3333, 0.124], ["N", 0.6667, 0.6667, 0.124], ["N", 0.8333, 1.0, 0.124], ["N", 0.6667, 0.1667, 0.124], ["N", 0.8333, 0.5, 0.124], ["N", 0.0, 0.8333, 0.124], ["N", 1.0, 0.3333, 0.124], ["Ga", 0.1667, 0.6667, 0.1656], ["Ga", 0.3333, 1.0, 0.1656], ["Ga", 0.1667, 0.1667, 0.1656], ["Ga", 0.3333, 0.5, 0.1656], ["Ga", 0.5, 0.8333, 0.1656], ["Ga", 0.5, 0.3333, 0.1656], ["Ga", 0.6667, 0.6667, 0.1656], ["Ga", 0.8333, 1.0, 0.1656], ["Ga", 0.6667, 0.1667, 0.1656], ["Ga", 0.8333, 0.5, 0.1656], ["Ga", 0.0, 0.8333, 0.1656], ["Ga", 1.0, 0.3333, 0.1656], ["N", 0.0, 0.5, 0.1792], ["N", 0.1667, 0.8333, 0.1792], ["N", 0.0, 0.0, 0.1792], ["N", 0.1667, 0.3333, 0.1792], ["N", 0.3333, 0.6667, 0.1792], ["N", 0.3333, 0.1667, 0.1792], ["N", 0.5, 0.5, 0.1792], ["N", 0.6667, 0.8333, 0.1792], ["N", 0.5, 0.0, 0.1792], ["N", 0.6667, 0.3333, 0.1792], ["N", 0.8333, 0.6667, 0.1792], ["N", 0.8333, 0.1667, 0.1792], ["Ga", 0.0, 0.5, 0.2208], ["Ga", 0.1667, 0.8333, 0.2208], ["Ga", 0.0, 0.0, 0.2208], ["Ga", 0.1667, 0.3333, 0.2208], ["Ga", 0.3333, 0.6667, 0.2208], ["Ga", 0.3333, 0.1667, 0.2208], ["Ga", 0.5, 0.5, 0.2208], ["Ga", 0.6667, 0.8333, 0.2208], ["Ga", 0.5, 0.0, 0.2208], ["Ga", 0.6667, 0.3333, 0.2208], ["Ga", 0.8333, 0.6667, 0.2208], ["Ga", 0.8333, 0.1667, 0.2208], ["N", 0.1667, 0.6667, 0.2344], ["N", 0.3333, 1.0, 0.2344], ["N", 0.1667, 0.1667, 0.2344], ["N", 0.3333, 0.5, 0.2344], ["N", 0.5, 0.8333, 0.2344], ["N", 0.5, 0.3333, 0.2344], ["N", 0.6667, 0.6667, 0.2344], ["N", 0.8333, 1.0, 0.2344], ["N", 0.6667, 0.1667, 0.2344], ["N", 0.8333, 0.5, 0.2344], ["N", 0.0, 0.8333, 0.2344], ["N", 1.0, 0.3333, 0.2344], ["H", 0.3333, 1.0, 0.2561], ["H", 0.1667, 0.1667, 0.2561], ["H", 0.3333, 0.5, 0.2561], ["H", 0.5, 0.8333, 0.2561], ["H", 0.6667, 0.6667, 0.2561], ["H", 0.6667, 0.1667, 0.2561], ["H", 0.8333, 0.5, 0.2561], ["H", 0.0, 0.8333, 0.2561], ["H", 1.0, 0.3333, 0.2561], ["Al", 0.1273, 0.9296, 0.7749], ["O", 0.5591, 0.5794, 0.8553], ["O", 0.0408, 0.5475, 0.8245], ["Al", 0.6298, 0.6459, 0.9447], ["O", 0.2297, 0.8257, 0.7589], ["O", 0.8394, 0.3118, 0.6904], ["O", 0.9582, 0.124, 0.6861], ["O", 0.4845, 0.9945, 0.6375], ["O", 0.9877, 0.8082, 0.7528], ["Dy", 0.1027, 0.1038, 0.714], ["O", 0.2181, 0.591, 0.914], ["O", 0.5096, 0.567, 0.7466], ["Dy", 0.6289, 0.8286, 0.7828], ["Al", 0.297, 0.2149, 0.7732], ["Dy", 0.7386, 0.0926, 0.7259], ["Al", 0.7129, 0.6178, 0.8338], ["O", 0.0898, 0.8495, 0.8082], ["O", 0.4931, 0.4591, 0.6393], ["O", 0.1711, 0.503, 0.7716], ["Al", 0.5063, 0.4944, 0.8885], ["Al", 0.5159, 0.4882, 0.7788], ["Dy", 0.4679, 0.1985, 0.7236], ["Dy", 0.31, 0.99, 0.6636], ["O", 0.0812, 0.8871, 0.919], ["O", 0.0869, 0.1301, 0.9159], ["O", 0.4984, 0.9987, 0.9642], ["Dy", 0.8529, 0.9142, 0.6622], ["O", 0.3127, 0.2675, 0.7372], ["O", 0.1711, 0.8249, 0.6327], ["O", 0.6323, 0.2941, 0.9634], ["O", 0.3669, 0.6786, 0.8687], ["O", 0.8676, 0.316, 0.8482], ["O", 0.0446, 0.5206, 0.6383], ["Al", 0.6498, 0.1543, 0.9515], ["O", 0.3533, 0.331, 0.8938], ["O", 0.1606, 0.3171, 0.6331], ["O", 0.6436, 0.6254, 0.7998], ["Dy", 0.1206, 0.5876, 0.8682], ["O", 0.3628, 0.5981, 0.8141], ["Al", 0.187, 0.6861, 0.6474], ["O", 0.3214, 0.0693, 0.7754], ["O", 0.8619, 0.0716, 0.8471], ["O", 0.0302, 0.0156, 0.6327], ["O", 0.3347, 0.6826, 0.9626], ["O", 0.5153, 0.6261, 0.9134], ["O", 0.2281, 0.4386, 0.7132], ["O", 0.966, 0.8792, 0.699], ["Al", 0.0466, 0.8694, 0.8425], ["O", 0.6359, 0.0021, 0.6868], ["Dy", 0.6684, 0.073, 0.8252], ["Al", 0.8512, 0.4273, 0.8203], ["O", 0.723, 0.3126, 0.738], ["Al", 0.1852, 0.9502, 0.8886], ["O", 0.6704, 0.7294, 0.6846], ["Dy", 0.9805, 0.6651, 0.933], ["O", 0.5723, 0.0949, 0.8632], ["O", 0.8284, 0.5759, 0.7041], ["O", 0.4919, 0.4204, 0.6953], ["Dy", 0.7415, 0.3575, 0.881], ["O", 0.8072, 0.039, 0.7897], ["O", 0.6676, 0.863, 0.6345], ["O", 0.2399, 0.7668, 0.6812], ["Dy", 0.8498, 0.0037, 0.9322], ["Dy", 0.0175, 0.3271, 0.665], ["O", 0.326, 0.1701, 0.6328], ["O", 0.1046, 0.091, 0.7735], ["Al", 0.3993, 0.6922, 0.9049], ["O", 0.2911, 0.1405, 0.96], ["O", 0.0262, 0.5273, 0.9607], ["Dy", 0.5159, 0.8009, 0.6665], ["Al", 0.4212, 0.3096, 0.6638], ["Dy", 0.1012, 0.7807, 0.7157], ["Al", 0.9802, 0.1537, 0.7802], ["Al", 0.1701, 0.1719, 0.6428], ["O", 0.5408, 0.3465, 0.7702], ["O", 0.5117, 0.4831, 0.9605], ["O", 0.1326, 0.0399, 0.8639], ["O", 0.7646, 0.892, 0.8949], ["O", 0.2528, 0.0075, 0.7099], ["O", 0.939, 0.5258, 0.897], ["Dy", 0.6705, 0.1789, 0.6575], ["Al", 0.1746, 0.2145, 0.8842], ["O", 0.3371, 0.6809, 0.6356], ["O", 0.7185, 0.2634, 0.8022], ["O", 0.6281, 0.8363, 0.8356], ["O", 0.1725, 0.3757, 0.9613], ["O", 0.9887, 0.9842, 0.9631], ["Dy", 0.469, 0.2851, 0.932], ["Al", 0.133, 0.0385, 0.9408], ["O", 0.0221, 0.5243, 0.7305], ["O", 0.8479, 0.5082, 0.7854], ["O", 0.2404, 0.2094, 0.6771], ["O", 0.8536, 0.1948, 0.6354], ["Al", 0.3873, 0.4416, 0.7212], ["O", 0.129, 0.8016, 0.8664], ["Al", 0.4028, 0.9604, 0.7679], ["O", 0.1175, 0.3184, 0.8675], ["Al", 0.8521, 0.4374, 0.7151], ["O", 0.8561, 0.7918, 0.8449], ["O", 0.99, 0.2367, 0.7465], ["O", 0.624, 0.1759, 0.9159], ["Al", 0.2302, 0.4445, 0.7998], ["O", 0.7961, 0.1407, 0.9603], ["O", 0.6914, 0.3712, 0.6368], ["Al", 0.4733, 0.674, 0.8421], ["Dy", 0.7005, 0.5521, 0.6638], ["Dy", 0.7775, 0.74, 0.7254], ["O", 0.754, 0.4866, 0.8419], ["O", 0.1952, 0.8259, 0.9605], ["Al", 0.357, 0.8462, 0.9493], ["O", 0.3515, 0.0613, 0.9027], ["O", 0.7994, 0.655, 0.9561], ["O", 0.6255, 0.4497, 0.9029], ["O", 0.4333, 0.8663, 0.9142], ["Al", 0.9823, 0.247, 0.8434], ["Al", 0.493, 0.0347, 0.8953], ["Al", 0.1781, 0.5231, 0.9484], ["O", 0.0648, 0.2833, 0.8086], ["Al", 0.7826, 0.8992, 0.8584], ["O", 0.5209, 0.0453, 0.7403], ["Al", 0.1049, 0.4232, 0.7388], ["Al", 0.7023, 0.3525, 0.7732], ["O", 0.8339, 0.716, 0.6362], ["Dy", 0.0722, 0.6369, 0.7819], ["O", 0.6716, 0.8131, 0.9588], ["O", 0.7212, 0.8918, 0.7407], ["O", 0.5018, 0.9266, 0.7927], ["O", 0.338, 0.3699, 0.7914], ["O", 0.4924, 0.1993, 0.6774]]}, "definitions": "The barrier for holes is the channel's valence edge less the insulator's, and that for electrons is the insulator's conduction edge less the channel's. By our own rule, the glass's valence edge passes over one filled level for every 20 anions, which in oxides usually puts it 0.2 to 0.7 eV under the highest, and with nitrogen can put it further. Its conduction edge passes over up to as many empty levels that are spread over fewer than ten atoms.", "run_times": ["r²SCAN and HSE06 on the channel's crystal in our DFT code (4 atoms): 11 s on 16 vCPUs (Intel Xeon).", "melt, quench and vibrations of the glass with PET-MAD, 6 runs (110 atoms): 1,160 to 1,350 s each on 4 vCPUs (Intel Xeon).", "r²SCAN relaxation of the glass in our DFT code, 6 runs (110 atoms): 170 to 516 s each on 16 vCPUs (Intel Xeon).", "levels of the glass in our DFT code, once with HSE06 and twice with dielectric-dependent PBE0, 6 runs (110 atoms): 285 to 752 s each on 16 vCPUs (Intel Xeon).", "melt and quench of the insulator on the channel with PET-MAD, 10 runs (297 atoms): 552 to 1,743 s each on 16 vCPUs (AMD EPYC, Intel Xeon).", "r²SCAN relaxation of the stack in our DFT code, 10 runs (387 atoms): 544 to 1,242 s each on 16 vCPUs (Intel Xeon)."]}